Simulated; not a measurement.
{"formula": "LiPdGaF6", "space_group": "P-31c", "property": "surface energy and band edges", "of": {"face": "(0 0 0 1)", "termination": "half a plane of Pd, with 3 F at 1.26 Å beneath it as cut"}, "method": {"name": "r²SCAN on a slab, with HSE06 for the band edges that are marked so", "program": "dft", "known_error": "Magnets with a gap are untested, and on ten faces of other crystals ionisation energies were on average 0.8 eV too low in r²SCAN and 0.4 eV off in HSE06, and up to 1.7 and 1.1 too low."}, "notes": ["The slab was started in the crystal's magnetic order, and no other was tried at the face.", "The band edges are the crystal's own, and leave out the face's states in the gap.", "The moments are sizes, for each element's outermost atoms, however deep those lie. Each is within a sphere whose radius is about 0.4 of its atom's shortest bond, so a change in that bond at the face changes the value by that alone.", "The cut leaves half of one plane on each side, and a face that ends in a whole plane can have very different values.", "The cut breaks 13.6 Pd–F (2.19 Å) bonds per nm², for the two new faces together.", "The slab's atoms weren't shaken in DFT, so any distortion that orders the orbitals at the face may have been missed. In our tests with a U on six faces whose ions have a choice of orbitals, shaking lowered two surface energies, by 12 and 23%.", "The slab is bare and stoichiometric. A learned potential (PET-OMat) chose its cut and starting positions, from which r²SCAN relaxed it, with its middle held. A reconstruction may have been missed.", "The remaining notes are on the crystal's structure and ground state.", "r²SCAN can choose the wrong magnetic order, or give one to a crystal that really has none."], "caution": "Some of these results are doubtful; see the notes after them.", "structure": {"cell": {"a": 5.056, "c": 9.228}, "sites": [["Li", "2c", "1/3", "2/3", 0.25], ["Pd", "2b", 0, 0, 0], ["Ga", "2d", "2/3", "1/3", 0.25], ["F", "12i", 0.0149, 0.3622, 0.6364]], "relaxed_in": "r²SCAN", "starting_structure": "a calculated one from the Materials Project", "slab": {"atoms": 108, "thickness_A": 27.7, "surface_cell": {"a": 5.06, "b": 8.76, "gamma": 90.0}}}, "values": {"surface_energy_J_per_m2": 0.75, "ionisation_energy_eV": 8.62, "electron_affinity_eV": 6.05, "ionisation_energy_hse06_eV": 9.79, "electron_affinity_hse06_eV": 5.41, "gap_at_face_eV": 1.81, "filled_surface_states_above_valence_top_eV": 0.65, "empty_surface_states_below_conduction_bottom_eV": 0.12, "tensile_surface_stress_averaged_over_directions_N_per_m": -0.9, "outer_atoms_move_out_from_slab_middle_A": {"Pd": -0.99}, "moment_within_spheres_of_topmost_atoms_μB": {"Pd": 0.0}, "their_moment_within_spheres_in_the_crystal_μB": {"Pd": 1.47}}, "ground_state": {"method": "r²SCAN", "program": "dft", "energy_above_hull_meV_per_atom": 0, "magnetic_order": "antiferromagnetic"}, "notes_on_the_results": {"notes": ["Relaxing forms new Pd–F bonds of 2.01 Å in place of severed ones.", "It moves Pd atoms by up to 1.1 Å, so the values are of a face that has rearranged, and may no longer end as it was cut.", "The remaining notes are on the crystal's structure and ground state.", "Without a U, the gap in r²SCAN of a compound with moments on an open d shell can be several times too narrow."]}, "run_times": {"this_property": ["The learned potential PET-OMat, first guess at the structure, which DFT may not use (18 atoms): 9 s on 4 vCPUs (Intel Xeon).", "The learned potential PET-OMat, screening and relaxations of candidate slabs, 4 runs: from 88 s (at most 96 atoms, 1 face) to 7.8 min (at most 96 atoms, 11 faces) on 16 vCPUs (AMD EPYC), summing to 15 min.", "r²SCAN relaxation in a fixed cell, 8 runs (spin-polarised, cell with vacuum): from 38 s (54 atoms, 8 k-points, 4 steps) to 3.2 min (108 atoms, 10 k-points, 5 steps) on 16 vCPUs, summing to 12 min.", "r²SCAN single point, 14 runs (spin-polarised): from 19 s (54 atoms, 6 k-points, cell with vacuum) to 3.1 min (108 atoms, 18 k-points, cell with vacuum) on 16 vCPUs (AMD EPYC), summing to 14 min.", "r²SCAN single point (18 atoms, 72 k-points, spin-polarised): 28 s on 4 vCPUs (Intel Xeon).", "r²SCAN single point with band energies, 4 runs (spin-polarised, cell with vacuum): from 99 s (90 atoms, 12 k-points, bands at 22 k-points) to 4.1 min (108 atoms, 18 k-points, bands at 22 k-points) on 16 vCPUs (AMD EPYC), summing to 12 min.", "r²SCAN single point with band energies (18 atoms, 48 k-points, bands at 1 k-point, spin-polarised): 12 s on 4 vCPUs (Intel Xeon).", "HSE06 single point with band energies (18 atoms, 48 k-points, bands at 3 k-points, spin-polarised): 68 s on 16 vCPUs (AMD EPYC).", "HSE06 single point, 4 runs (spin-polarised, cell with vacuum): from 2.7 min (54 atoms, 6 k-points) to 11 min (72 atoms, 8 k-points) on 16 vCPUs (AMD EPYC), summing to 21 min.", "Together these used 20 vCPU-hours.", "These runs were for 4 cuts of its faces together."]}}